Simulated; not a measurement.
{"subject": "a clean grain boundary", "material": "Cu (fcc)", "boundary": "Σ93 (825)[11-2] symmetric tilt boundary", "method": "Plane-wave PAW DFT in our DFT code, at 0 K, without vibrations or spin–orbit coupling. The cell is a periodic bicrystal of 126 atoms, with two equivalent boundaries about 12 Å apart. r²SCAN relaxed its atoms (to 0.01 eV/Å, from a shaken start in place of the program's test for saddles) and its third vector, with the other two held at r²SCAN's bulk lattice. The boundary's energy is the bicrystal's excess over the perfect crystal, on the same k-points in the plane. The work of separation is the energy to part one boundary into two faces in the same repeat, so it has no plastic work and no larger reconstruction. The faces are as the cut leaves them, and may keep part of the boundary. r²SCAN relaxed the faces on a coarser mesh, and their energy is on the bicrystal's. The values in PBEsol and RPBE are single points on r²SCAN's structures, scaled evenly to each method's own bulk volume. The bicrystal's mesh has 60 k-points, a Gaussian smearing of 0.15 eV is extrapolated to none, and the smooth cutoff's middle is 450 eV in r²SCAN, 450 eV in PBEsol and 450 eV in RPBE. The search for lower electronic states was on for these energies.", "search": "Potentials only proposed the structures. 2,015 trials, many with annealing, varied the grains' slide and the boundary's number of atoms, in one coincidence cell alone. Most ran on the learned potential NEP89, and the learned potential PET-MAD ranked the best. The first two searches, which were independent, ended on the same energy. r²SCAN relaxed 4 candidates, and this is the lowest that ended soundly, or the simplest within 0.003 J/m² plus 0.7% of it. The cut is the weakest that the potential found among 124 flat and wavy ones, with the two weakest compared in r²SCAN.", "lab_check": "This sort missed its lab check, of clean boundaries in metals. The median of three of our higher-energy boundaries stood for a polycrystal. The energies were measured hot, and ours are at 0 K. Works of separation are unchecked.", "our_tests": "These are of samples from all our crystals. Of 62 boundaries searched again, about three times as long and from other seeds, 4 fell by 3 to 5% in energy and no other by over 1%. In 30, grains 1.7 times as thick changed the energy by 1.3% on average (at most 6.5%), and the excess volume by 0.03 Å (10% of its mean). Relaxing 13 again, with no symmetry and the program's own tolerances and test for saddles, left 12 within 0.5%, while one grain of the other transformed. On six, VASP's r²SCAN was within 3% of our DFT code's in the work of separation, and in the energy within 4%, or 0.003 J/m² for a twin of 0.02.", "geometry": {"relation": "The upper grain is the lower one turned by 180° about the boundary's normal.", "disorientation_deg": 35.2, "lower_grain's_directions": {"x": "[11-2]", "y": "[-372]"}, "r²SCAN_lattice_constants_A": [3.576, 3.576, 3.576], "in_series": ["symmetric tilt about [11-2], at 127.8° (the tilt angle, which is 0° on (1-10))"]}, "boundary_energy_J_m2": {"r²SCAN": 0.903, "PBEsol": 0.94, "RPBE": 0.731}, "work_of_separation_J_m2": {"r²SCAN": 2.9, "PBEsol": 3.05, "RPBE": 2.02}, "agreement": "The methods agree on the sign of the boundary's energy, and span 23% of r²SCAN's value. The methods agree on the sign of the work of separation, and span 36% of r²SCAN's value.", "r²SCAN_form": {"about": "A bond joins atoms within 3.05 Å. An atom is disturbed if its nearest shells, of twelve or more atoms, lie, as a root mean square, over a tenth of the shortest bond from their places in either grain. A hole's radius is the distance from its middle to the nearest nucleus. Counts are for one boundary.", "excess_volume_A3_per_A2": 0.25, "repeat_in_coincidence_cells": 1, "repeat's_area_A2": 61.6, "the_boundary's_plane_is": "a mirror", "disturbed_atoms_per_nm2": 37.3, "net_bonds_missing_per_nm2": 11.4, "bonds_cut_in_separation_per_nm2": 58.4, "shortest_distances_A": {"bicrystal": {"Cu–Cu": 2.3}, "bulk": {"Cu–Cu": 2.53}}, "roomiest_hole's_radius_A": {"bicrystal": 1.95, "bulk": 1.79}}, "r²SCAN_sites": {"about": "The 12 most disturbed of the boundary's unlike sites, and then the bulk's.", "columns": ["element", "height_over_the_boundary_A", "in_each_repeat", "bonds", "shortest_bond_A", "mean_bond_A", "voronoi_volume_A3", "bader_charge_e"], "rows": [["Cu", 0.0, 1, 11, 2.3, 2.53, 11.3, -0.08], ["Cu", 0.0, 1, 11, 2.47, 2.66, 13.6, 0.09], ["Cu", 0.0, 1, 10, 2.42, 2.48, 11.7, -0.06], ["Cu", 0.0, 1, 10, 2.38, 2.46, 11.4, -0.06], ["Cu", 0.0, 1, 14, 2.48, 2.73, 13.5, 0.08], ["Cu", 0.0, 1, 14, 2.44, 2.7, 13.0, 0.07], ["Cu", 0.0, 1, 12, 2.42, 2.58, 12.1, 0.0], ["Cu", 1.2, 2, 11, 2.39, 2.51, 11.7, -0.05], ["Cu", 1.17, 2, 11, 2.34, 2.5, 11.4, -0.04], ["Cu", 1.15, 2, 11, 2.3, 2.5, 11.3, -0.03], ["Cu", 1.61, 2, 11, 2.44, 2.57, 12.6, 0.02], ["Cu", 1.53, 2, 11, 2.43, 2.57, 12.4, 0.03], ["Cu", "bulk", null, 12, 2.53, 2.53, 11.4, 0.0]]}, "r²SCAN_other_forms": [{"repeat_in_coincidence_cells": 1, "boundary_energy_J_m2": 0.974, "excess_volume_A3_per_A2": 0.28}, {"repeat_in_coincidence_cells": 1, "boundary_energy_J_m2": 0.993, "excess_volume_A3_per_A2": 0.22}], "r²SCAN_structure": {"about": "The relaxed bicrystal, in Cartesian Å. One boundary lies at z = 11.93, and the other at about 0.", "cell": [[4.379, 0.0, 0.0], [0.0, 14.077, 0.0], [0.0, 0.0, 23.864]], "atoms": ["Cu 1.78 13.34 0.00", "Cu 1.10 3.41 0.00", "Cu 3.91 0.53 0.00", "Cu 2.51 9.10 0.00", "Cu 3.31 4.83 0.00", "Cu 1.11 5.88 0.00", "Cu 0.26 10.29 0.00", "Cu 0.41 8.07 1.15", "Cu 4.03 12.40 1.17", "Cu 3.29 2.61 1.20", "Cu 2.64 6.99 1.44", "Cu 1.91 11.23 1.53", "Cu 1.14 1.42 1.61", "Cu 0.26 5.76 2.14", "Cu 4.05 10.13 2.30", "Cu 3.28 0.34 2.33", "Cu 2.45 4.62 2.38", "Cu 1.91 9.03 2.77", "Cu 1.16 13.29 2.85", "Cu 0.32 3.46 2.99", "Cu 4.03 7.85 3.42", "Cu 3.32 12.17 3.51", "Cu 2.51 2.37 3.57", "Cu 1.83 6.70 3.82", "Cu 1.16 11.05 4.05", "Cu 0.36 1.22 4.13", "Cu 3.95 5.51 4.41", "Cu 3.34 9.92 4.68", "Cu 2.56 0.11 4.75", "Cu 1.76 4.39 4.85", "Cu 1.16 8.79 5.17", "Cu 0.39 13.07 5.33", "Cu 3.96 3.24 5.44", "Cu 3.29 7.61 5.75", "Cu 2.59 11.95 5.93", "Cu 1.78 2.13 6.00", "Cu 1.09 6.46 6.18", "Cu 0.42 10.84 6.50", "Cu 3.99 1.00 6.60", "Cu 3.22 5.29 6.76", "Cu 2.62 9.69 7.09", "Cu 1.82 13.96 7.19", "Cu 1.04 4.16 7.25", "Cu 0.43 8.56 7.52", "Cu 4.02 12.85 7.80", "Cu 3.22 3.02 7.88", "Cu 2.55 7.37 8.11", "Cu 1.87 11.71 8.37", "Cu 1.06 1.91 8.42", "Cu 0.35 6.22 8.51", "Cu 4.06 10.62 8.94", "Cu 3.22 0.79 9.08", "Cu 2.47 5.05 9.16", "Cu 1.93 9.45 9.55", "Cu 1.10 13.73 9.60", "Cu 0.33 3.95 9.63", "Cu 4.12 8.32 9.79", "Cu 3.24 12.66 10.32", "Cu 2.47 2.85 10.41", "Cu 1.74 7.09 10.49", "Cu 1.09 11.46 10.74", "Cu 0.35 1.68 10.76", "Cu 3.97 6.01 10.78", "Cu 2.60 0.73 11.93", "Cu 3.28 10.67 11.93", "Cu 0.47 13.55 11.93", "Cu 1.87 4.97 11.93", "Cu 1.06 9.25 11.93", "Cu 3.27 8.20 11.93", "Cu 4.12 3.78 11.93", "Cu 3.97 6.01 13.08", "Cu 0.35 1.68 13.10", "Cu 1.09 11.46 13.13", "Cu 1.74 7.09 13.37", "Cu 2.47 2.85 13.46", "Cu 3.24 12.66 13.54", "Cu 4.12 8.32 14.07", "Cu 0.33 3.95 14.23", "Cu 1.10 13.73 14.26", "Cu 1.93 9.45 14.31", "Cu 2.47 5.05 14.70", "Cu 3.22 0.79 14.78", "Cu 4.06 10.62 14.92", "Cu 0.35 6.22 15.36", "Cu 1.06 1.91 15.44", "Cu 1.87 11.71 15.50", "Cu 2.55 7.37 15.75", "Cu 3.22 3.02 15.98", "Cu 4.02 12.85 16.07", "Cu 0.43 8.56 16.34", "Cu 1.04 4.16 16.61", "Cu 1.82 13.96 16.68", "Cu 2.62 9.69 16.78", "Cu 3.22 5.29 17.10", "Cu 3.99 1.00 17.26", "Cu 0.42 10.84 17.37", "Cu 1.09 6.46 17.68", "Cu 1.78 2.13 17.86", "Cu 2.59 11.95 17.93", "Cu 3.29 7.61 18.11", "Cu 3.96 3.24 18.43", "Cu 0.39 13.07 18.53", "Cu 1.16 8.79 18.69", "Cu 1.76 4.39 19.02", "Cu 2.56 0.11 19.12", "Cu 3.34 9.92 19.19", "Cu 3.95 5.51 19.45", "Cu 0.36 1.22 19.73", "Cu 1.16 11.05 19.81", "Cu 1.83 6.70 20.04", "Cu 2.51 2.37 20.30", "Cu 3.32 12.17 20.35", "Cu 4.03 7.85 20.44", "Cu 0.32 3.46 20.87", "Cu 1.16 13.29 21.02", "Cu 1.91 9.03 21.10", "Cu 2.45 4.62 21.48", "Cu 3.28 0.34 21.53", "Cu 4.05 10.13 21.56", "Cu 0.26 5.76 21.72", "Cu 1.14 1.42 22.25", "Cu 1.91 11.23 22.34", "Cu 2.64 6.99 22.43", "Cu 3.29 2.61 22.67", "Cu 4.03 12.40 22.69", "Cu 0.41 8.07 22.71"]}, "run_times": ["search for the boundary's low forms, on the learned potential NEP89 (in LAMMPS) and the learned potential PET-MAD, 2 runs: 1,007 to 1,475 s each on 16 vCPUs (AMD EPYC).", "r²SCAN relaxation of the bulk, in our DFT code (1 atoms): 13 s on 16 vCPUs (AMD EPYC).", "r²SCAN relaxation of one form of the boundary, with single points of it and of the perfect crystal, in our DFT code, 4 runs (126 to 128 atoms): 538 to 1,016 s each on 16 vCPUs (AMD EPYC).", "r²SCAN single points of the bicrystal and the perfect crystal, in our DFT code, 3 runs (126 to 128 atoms): 671 to 1,433 s each on 32 vCPUs (AMD EPYC, Intel Xeon).", "search for the weakest cut, on the learned potential PET-MAD (126 atoms): 180 s on 16 vCPUs (AMD EPYC).", "r²SCAN relaxation and single point of the cleaved cell, in our DFT code, 2 runs (126 atoms): 1,197 to 1,589 s each on 32 vCPUs (AMD EPYC).", "PBEsol relaxation of the bulk, in our DFT code (1 atoms): 12 s on 16 vCPUs (AMD EPYC).", "PBEsol single points of the bicrystal and the perfect crystal, in our DFT code (126 atoms): 952 s on 16 vCPUs (AMD EPYC).", "PBEsol single point of the cleaved cell, in our DFT code (126 atoms): 496 s on 32 vCPUs (Intel Xeon).", "RPBE relaxation of the bulk, in our DFT code (1 atoms): 13 s on 16 vCPUs (AMD EPYC).", "RPBE single points of the bicrystal and the perfect crystal, in our DFT code (126 atoms): 876 s on 16 vCPUs (AMD EPYC).", "RPBE single point of the cleaved cell, in our DFT code (126 atoms): 1,115 s on 32 vCPUs (AMD EPYC)."]}